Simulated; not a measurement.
{"formula": "CuAlCOCl4", "space_group": "P-1", "property": "band gap under pressure", "method": {"name": "r²SCAN+rVV10, from cells of slightly less and more volume with the shape and atoms relaxed, at 0 K", "program": "dft", "known_error": "In our tests of r²SCAN on nine mostly stiff crystals without moments, the gap's dE/d ln V was on average 1.0 eV from the measured one and its dE/dP 7 meV per GPa, though a soft crystal's error per GPa can be many times that."}, "notes": ["Its molecules, chains or layers are only weakly bound to one another, so the modulus, and any slope per GPa, is rough.", "The remaining notes are on the crystal's structure and ground state.", "r²SCAN binds monovalent Cu in halides too weakly against divalent Cu and the metal, by 0.3 to 0.5 eV for each Cu atom in our tests against measurement. So it makes the real CuCl, CuBr and CuI unstable, and halides with less Cu too stable.", "r²SCAN+rVV10 puts Cu's and Ag's filled d levels too high, so such a compound's gap is typically 1 to 2 eV too narrow, and can close."], "caution": "The crystal's structure or ground state is in some doubt; see the notes after the results.", "values": {"gap_slope_with_pressure_meV_per_GPa": -119, "gap_slope_with_log_volume_eV": 1.35, "least_direct_gap_slope_with_log_volume_eV": 1.09, "hydrostatic_bulk_modulus_GPa": 11.4}, "structure": {"cell": {"a": 6.889, "b": 6.664, "c": 8.443, "alpha": 69.93, "beta": 84.7, "gamma": 86.1}, "sites": [["Cu", "2i", 0.2421, 0.0266, 0.2256], ["Al", "2i", 0.2497, 0.214, 0.7612], ["C", "2i", 0.2639, 0.294, 0.2265], ["O", "2i", 0.2859, 0.4562, 0.2359], ["Cl", "2i", 0.0195, 0.1814, 0.6139], ["Cl", "2i", 0.211, 0.4964, 0.8212], ["Cl", "2i", 0.2569, 0.9266, 0.9846], ["Cl", "2i", 0.4824, 0.7912, 0.3926]], "relaxed_in": "r²SCAN+rVV10", "starting_structure": "a calculated one from the Materials Cloud three-dimensional crystals database, as copied in the data set Massive Atomic Diversity"}, "ground_state": {"method": "r²SCAN+rVV10", "program": "dft", "energy_above_hull_meV_per_atom": 134, "band_gap_eV": 4.02, "magnetic_order": "none"}, "notes_on_the_results": {"notes": ["With 2% less and more volume (steps of 0.02 in ln V), and the shape and atoms relaxed, the pressure changes by +0.25 and −0.21 GPa, which is a bulk modulus of 11.4 GPa. Each 1% of volume changes a by 0.19%, b by 0.37% and c by 0.35%, and the angles too.", "The r²SCAN+rVV10 gap changes by −28 meV when squeezed and by +26 meV when stretched, so dE/d ln V is 1.35 eV and dE/dP is −118.7 meV per GPa.", "The least direct gap changes by −24 meV when squeezed and by +20 meV when stretched, so its dE/d ln V is 1.09 eV and its dE/dP is −95.9 meV per GPa.", "The remaining notes are on the crystal's structure and ground state.", "The crystal's relaxation moved far from the starting structure."]}, "run_times": {"this_property": ["r²SCAN+rVV10 relaxation in a fixed cell, 11 runs (16 atoms, 120 k-points): from 14 s (1 step) to 41 s (6 steps) on 16 vCPUs (AMD EPYC), summing to 5.1 min.", "r²SCAN+rVV10 single point with band energies, 3 runs (16 atoms, bands at 77 k-points): from 11 s to 12 s (both of those: 32 k-points) on 16 vCPUs (AMD EPYC), summing to 34 s.", "Together these used 91 vCPU-minutes."]}}